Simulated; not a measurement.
{"formula": "La2S3", "space_group": "Pnma", "property": "relaxed structure and ground state", "method": {"name": "optB88-vdW", "program": "VASP 6.6.1", "in_general": "The crystal is relaxed with density functional theory in VASP, a plane-wave PAW code, using optB88-vdW, a nonlocal van der Waals functional, with spin. DFT starts from a learned potential's guess (PET-MAD or PET-OMat) where that lies near the starting structure, and from the starting structure too where the guess goes far. A few collinear magnetic orders are tried wherever a moment survives, and the relaxation keeps the starting symmetry unless such an order lowers it. All this is at 0 K, for perfectly ordered crystals, without zero-point energy, spin–orbit coupling or a Hubbard U. VASP gives the energies, forces and stresses, and our own optimiser moves the atoms and the cell, with the stress corrected for the finite cutoff."}, "values": {"volume_Å3_per_atom": 25.09, "density_g_per_cm3": 4.95, "formation_energy_eV_per_atom": -2.377, "band_gap_eV": 1.06, "least_direct_gap_eV": 1.06, "magnetic_order": "none"}, "structure": {"cell": {"a": 7.605, "b": 4.158, "c": 15.871}, "sites": [["La", "4c", 0.1445, 0.25, 0.2046], ["La", "4c", 0.2648, 0.25, 0.956], ["S", "4c", 0.0099, 0.25, 0.3903], ["S", "4c", 0.1463, 0.25, 0.7801], ["S", "4c", 0.3715, 0.25, 0.567]], "relaxed_in": "optB88-vdW", "starting_structure": "a measured one from the Crystallography Open Database", "before_relaxation": {"space_group": "Pnma", "cell": {"a": 7.66, "b": 4.22, "c": 15.95}, "sites": [["La", "4c", 0.146, 0.25, 0.204], ["La", "4c", 0.265, 0.25, 0.955], ["S", "4c", 0.009, 0.25, 0.391], ["S", "4c", 0.144, 0.25, 0.779], ["S", "4c", 0.371, 0.25, 0.566]]}}, "measured": ["Measured at an unlisted temperature: a = 7.660 Å, b = 4.220 Å and c = 15.950 Å (Materials Research Bulletin 4, 227, 1969; COD 1527122). The relaxed volume is 2.7% smaller. In the measured cell, the relaxed fractional coordinates put every atom within 0.03 Å of its measured place."], "notes_on_the_results": {"notes": ["Relaxed La₂S₃: space group Pnma, 20 atoms in the primitive cell, 25.09 Å³ per atom, 4.95 g/cm³", "Neighbours: La1 has 8 S at 2.88 to 3.16 Å. La2 has 7 S at 2.89 to 3.07 Å. S1 has 5 La at 2.89 to 3.16 Å. S2 has 5 La (2 at 2.88, 1 at 2.93 and 2 at 3.05 Å). S3 has 5 La (2 at 2.92, 1 at 3.01 and 2 at 3.02 Å).", "Formation energy: −2.377 eV per atom, from double hcp La (space group P6_3/mmc) and orthorhombic S₈ (space group Fddd).", "Magnetism: no moments survive from a start with parallel spins.", "Band gap (optB88-vdW): 1.06 eV, direct, at Γ."]}, "run_times": {"this_calculation": ["VASP, optB88-vdW single point, 2 runs (20 atoms): 1.9 min (12 k-points, spin-polarised, light settings) and 5.5 min (40 k-points) on 32 vCPUs (AMD EPYC).", "The learned potential PET-OMat, finite-difference Hessian to precondition DFT's relaxation (20 atoms): 9 s on 4 vCPUs (AMD EPYC).", "VASP, optB88-vdW relaxation (20 atoms, 12 k-points, 5 steps): 9.1 min on 32 vCPUs (AMD EPYC).", "VASP, optB88-vdW single point with band energies (20 atoms, 24 k-points, bands at 48 k-points): 8.3 min on 32 vCPUs (AMD EPYC).", "Together these used 13 vCPU-hours."]}}